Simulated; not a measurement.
{"property": "formation energy and charge levels of a defect in a 2D semiconductor or insulator", "host": "monolayer WSe₂ (2H)", "formula": "WSe2", "defect": "Pt on a site of W beside a vacancy on a site of Se", "symbol": "Pt_W–v_Se", "series": ["Atoms on a site of W, beside a vacancy on a site of Se, in monolayer WSe₂, with what is put in changing", "Monolayers with Pt on the site of a cation beside a vacancy on the site of an anion, with the host changing"], "method": "Plane-wave PAW DFT in our DFT code, on a free-standing monolayer that repeats only in its plane, with no symmetry and no vibrations. r²SCAN+rVV10 made 87 rough relaxations in a cell of 48 sites at one k-point, from different sites, remade bonds, random moves and net spins, and from the lowest neutral shapes among 120 relaxations in a learned potential. The search had no starts from the learned potential PET-MAD. In 3,051 other cases its starts gave a neutral form over 0.1 eV (4% of a typical gap) below the other first starts' in 1.0%, and such a form of another defect in 2.4%. That test covered only neutral states. r²SCAN+rVV10 relaxed the lowest few at each charge in the main cell of 108 sites at Γ, and HSE06, which has no dispersion here, relaxed the lowest few of those, and each charge's shape at the next. r²SCAN+rVV10 also tried HSE06's lowest. rev-vdW-DF2 relaxed only r²SCAN+rVV10's lowest, or failing that HSE06's. Each of these three functionals has its own lattice, which is held. Forces were brought under 0.025 eV/Å. The charges from −2 to +2 were tried. The screened hybrid is a single point on HSE06's structure. It is r²SCAN with a share of exact exchange that follows the sheet's calculated screening, from 6% at short range to 100% at long range. Spin–orbit coupling is only in the values that name it, which are single points with any moment along the normal. Each listed charge's lowest state in the main cell was tested by our DFT code's search for lower electronic states. A charged cell is corrected to a lone defect by our own form of the dielectric-slab correction (after Komsa and others, Phys. Rev. X 4, 031044), with r²SCAN+rVV10's static polarisabilities and the far atoms' potentials.", "lab_check_and_known_error": "This kind missed its lab check for levels, sites and ionisation energies, and passed it for the type of doping. The levels were measured by tunnelling in Mo and W dichalcogenides on substrates, while these sheets are free, and are themselves uncertain by 0.1 to 0.35 eV. With spin–orbit shifts added, HSE06's one-electron levels missed 21 measured depths by 0.30 eV on average (14% of the gap, against a mark of 10%), mostly by being shallower, and ordered 87% of clearly different pairs rightly. Its charge transition levels missed 12 by 0.29 eV (15%), the screened hybrid's by 0.27 (14%), and both ordered only 55% rightly. HSE06 had the measured type of doping in 24 of 26 cases, and the site, shape or spin in 10 of 14, some of them measured on thicker crystals, and two hosts' ionisation energies missed by 3% on average. Before doubtful measurements were set aside those were 25 of 29, 10 of 15 and, for three hosts, 6%. No formation energy was checked against a measurement. In r²SCAN+rVV10, and mostly in Mo and W dichalcogenides, a cell about twice as large moved formation energies and levels by 0.02 eV on average (under 1% of the mean energy or gap), though a shallow carrier's can move by 0.2. In that functional VASP repeated 49 formation energies to 0.02 eV on average (0.7% of their mean size), and 99 levels to under 0.01 eV (0.3% of the gap). In 59 cases from across this kind, a search with three times the starts found an HSE06 state that was over 0.1 eV lower (4% of a typical gap) at 10 of 195 charges, by up to 0.85 eV, though at none in a Mo or W dichalcogenide.", "definitions": "A defect counts as named while its guests stay near their sites and no other atom leaves its own by most of a bond. Other defects of the same atoms, such as swaps, weren't searched in full. Charge transition levels are thermodynamic, between the lowest shapes and spins found at each charge, and include the weakly screened energy of charging a sheet in vacuum. Of the band gaps, only the screened hybrid's and G₀W₀'s have that energy too, so a level just beyond another method's edge (a negative depth) can be inside a free sheet's gap. The screened hybrid's depths can be a few tenths of an eV too large, as its gap is mostly wider than G₀W₀'s and lacks spin–orbit coupling. A substrate or a dielectric would narrow the gap, and make donors and acceptors shallower. A carrier spreads over the cell if its mean weight on the outer half of the atoms is over 60% of that on all. A charge that is only such a carrier isn't counted, and a method that doesn't hold a charge has no value for its levels. A defect that is positive at mid-gap acts as a donor, and one that is negative as an acceptor, while a neutral one may still be a deep trap. There two charges are given where a level lies within 0.1 eV, and a neutral defect's spread carrier counts as given up. The screening length is 2π times the in-plane polarisability. One-electron levels are Kohn–Sham eigenvalues above that method's valence band, aligned by the far atoms with no charge correction. They're among the ten bands on either side of the last filled one, less those that spread over the cell. Without spin or spin–orbit coupling each holds two electrons. HSE06's solid reservoirs have r²SCAN+rVV10's cells, which are scaled to its own minimum unless they hold layers, chains or molecules. In a limit that is rich in one of the host's elements, the monolayer sets the other's, and no further compound is considered. A method in which the monolayer is unstable against its elements has no such limits. Heights count from the bent sheet, and nearest atoms are in Å from the defect's middle, with z along the normal. Moments are Hirshfeld's. A small v is a vacancy.", "notes": ["HSE06 suits metals poorly, so its formation energies that rest on metallic Pt are less sure, though the levels don't rest on that. In HSE06, r²SCAN+rVV10 and rev-vdW-DF2 that metal has a cohesion of about 4.9, 6.1 and 5.9 eV an atom.", "Pt_W–v_Se(-1) is counted, in r²SCAN+rVV10 and the runs that start from it, with another shape. There: One Pt lies 0.25 Å along the normal and 0.67 Å sideways from a site of W, with 4 Se at 2.43, 2.45, 2.57 and 2.59 Å and 3 W at 2.70, 2.91 and 3.15 Å. From it, that site's other neighbours are 1 Se at 3.48 Å. A site of Se is empty, and around it W–W is 3.11 Å, against 3.30 Å in the perfect sheet. The two sites are 2.52 Å apart."], "host_values": {"lattice_constants_Å": {"HSE06": [3.287], "r²SCAN+rVV10": [3.299], "rev-vdW-DF2": [3.304]}, "bonds_in_HSE06_Å": {"W–Se": [2.52]}, "band_gap_eV": {"HSE06": 2.08, "screened hybrid": 2.58, "r²SCAN+rVV10": 1.7, "rev-vdW-DF2": 1.6, "r²SCAN+rVV10 with spin–orbit coupling": 1.41, "G₀W₀ from r²SCAN, on HSE06's structure": 2.35}, "valence_band_from_the_vacuum_eV": {"HSE06": -5.47, "screened hybrid": -5.77, "r²SCAN+rVV10": -5.34, "rev-vdW-DF2": -5.31, "r²SCAN+rVV10 with spin–orbit coupling": -5.09}, "static_screening_length_in_r²SCAN+rVV10_Å": 44.1, "formation_energy_eV_per_formula_unit": {"HSE06": -1.94, "r²SCAN+rVV10": -1.62, "rev-vdW-DF2": -1.48}}, "formation_energy_when_neutral_eV": {"from fcc Pt, bcc W and solid Se (P3_121)": {"HSE06": 4.92, "r²SCAN+rVV10": 4.95, "rev-vdW-DF2": 4.74}, "on the two limits": "They are lower bounds, since a guest's own compounds with the host's elements may form first, which can raise them by several eV.", "W-rich, with Pt from fcc Pt": {"HSE06": 3.95, "r²SCAN+rVV10": 4.14, "rev-vdW-DF2": 4.0}, "Se-rich, with Pt from fcc Pt": {"HSE06": 2.98, "r²SCAN+rVV10": 3.33, "rev-vdW-DF2": 3.26}}, "energy_to_part_it_into_its_two_neutral_defects_eV": {"HSE06": 1.57, "r²SCAN+rVV10": 1.47, "rev-vdW-DF2": 1.4}, "charge_with_the_Fermi_level_at_mid_gap": {"HSE06": "0", "screened hybrid": "0", "r²SCAN+rVV10": "0", "rev-vdW-DF2": "0"}, "charges_stable_within_the_gap": {"HSE06": [1, 0, -1], "screened hybrid": [1, 0, -1, -2]}, "charge_transition_levels": [{"transition": "(+2/+1)", "from_the_vacuum_eV": {"HSE06": -5.96, "screened hybrid": -5.98, "r²SCAN+rVV10": -5.97, "rev-vdW-DF2": -5.94, "r²SCAN+rVV10 with spin–orbit coupling": -5.94}, "above_the_valence_band_eV": {"HSE06": -0.49, "screened hybrid": -0.21, "r²SCAN+rVV10": -0.62, "rev-vdW-DF2": -0.63, "r²SCAN+rVV10 with spin–orbit coupling": -0.85}, "below_the_conduction_band_eV": {"HSE06": 2.57, "screened hybrid": 2.79, "r²SCAN+rVV10": 2.32, "rev-vdW-DF2": 2.23, "r²SCAN+rVV10 with spin–orbit coupling": 2.26}}, {"transition": "(+1/0)", "from_the_vacuum_eV": {"HSE06": -5.07, "screened hybrid": -5.08, "r²SCAN+rVV10": -5.1, "rev-vdW-DF2": -5.15, "r²SCAN+rVV10 with spin–orbit coupling": -5.09}, "above_the_valence_band_eV": {"HSE06": 0.4, "screened hybrid": 0.69, "r²SCAN+rVV10": 0.25, "rev-vdW-DF2": 0.16, "r²SCAN+rVV10 with spin–orbit coupling": 0.0}, "below_the_conduction_band_eV": {"HSE06": 1.68, "screened hybrid": 1.89, "r²SCAN+rVV10": 1.46, "rev-vdW-DF2": 1.44, "r²SCAN+rVV10 with spin–orbit coupling": 1.41}}, {"transition": "(0/-1)", "caution": "Some of these results are doubtful; see the notes after them.", "from_the_vacuum_eV": {"HSE06": -3.82, "screened hybrid": -3.86, "r²SCAN+rVV10": -3.93, "rev-vdW-DF2": -4.05, "r²SCAN+rVV10 with spin–orbit coupling": -3.91}, "above_the_valence_band_eV": {"HSE06": 1.65, "screened hybrid": 1.91, "r²SCAN+rVV10": 1.42, "rev-vdW-DF2": 1.26, "r²SCAN+rVV10 with spin–orbit coupling": 1.18}, "below_the_conduction_band_eV": {"HSE06": 0.42, "screened hybrid": 0.67, "r²SCAN+rVV10": 0.28, "rev-vdW-DF2": 0.34, "r²SCAN+rVV10 with spin–orbit coupling": 0.23}, "notes_on_the_results": {"caution": ["At the charge -1, r²SCAN+rVV10 has another shape or spin than HSE06, and rev-vdW-DF2 starts from that."]}}, {"transition": "(-1/-2)", "caution": "Some of these results are doubtful; see the notes after them.", "from_the_vacuum_eV": {"HSE06": -3.34, "screened hybrid": -3.42, "r²SCAN+rVV10": -3.37, "rev-vdW-DF2": -3.41, "r²SCAN+rVV10 with spin–orbit coupling": -3.37}, "above_the_valence_band_eV": {"HSE06": 2.14, "screened hybrid": 2.35, "r²SCAN+rVV10": 1.97, "rev-vdW-DF2": 1.9, "r²SCAN+rVV10 with spin–orbit coupling": 1.72}, "below_the_conduction_band_eV": {"HSE06": -0.06, "screened hybrid": 0.23, "r²SCAN+rVV10": -0.27, "rev-vdW-DF2": -0.3, "r²SCAN+rVV10 with spin–orbit coupling": -0.31}, "notes_on_the_results": {"caution": ["At the charge -1, r²SCAN+rVV10 has another shape or spin than HSE06, and rev-vdW-DF2 starts from that."]}}], "agreement_of_the_methods": "HSE06, r²SCAN+rVV10 and rev-vdW-DF2 agree on the sign of the formation energy from the elements, and span 0.21 eV, or 4% of the largest. HSE06, screened hybrid, r²SCAN+rVV10 and rev-vdW-DF2 agree on its charge at mid-gap. From the vacuum, the 4 functionals' (+2/+1) levels span 0.04 eV, or 2% of HSE06's gap. From the vacuum, the 4 functionals' (+1/0) levels span 0.08 eV, or 4% of HSE06's gap. From the vacuum, the 4 functionals' (0/-1) levels span 0.23 eV, or 11% of HSE06's gap. From the vacuum, the 4 functionals' (-1/-2) levels span 0.08 eV, or 4% of HSE06's gap.", "states": [{"charge": 2, "method": "HSE06", "net_spin_μB": 0, "structure": "One Pt lies 0.14 Å along the normal and 0.36 Å sideways from a site of W, with 5 Se at 2.46 (×4) and 2.58 Å and 4 W at 3.03 (×2) and 3.38 (×2) Å. A site of Se is empty, and around it W–W is 3.08 Å, against 3.29 Å in the perfect sheet. The two sites are 2.52 Å apart.", "Bader_charges_e": ["Pt -0.18"], "one_electron_levels_in_the_gap_eV": {"HSE06": ["0.77: empty, 61% on W, 34% on Se, 5% on Pt", "1.16: empty, 49% on W, 38% on Se, 12% on Pt", "1.23: empty, 63% on W, 28% on Se, 9% on Pt", "1.77: empty, 57% on Se, 22% on Pt, 21% on W", "1.84: empty, 62% on W, 32% on Se, 6% on Pt"], "r²SCAN+rVV10 with spin–orbit coupling": ["0.21 (×2): empty", "0.58 (×2): empty", "0.65 (×2): empty", "1.13 (×2): empty", "1.20 (×2): empty", "1.37 (×2): empty"]}, "charge_correction_eV": 2.92, "nearest_atoms": ["Pt 0.00 -1.13 -0.21", "Se 0.00 1.02 -1.63", "Se 1.66 -1.66 1.54", "Se -1.66 -1.67 1.54", "Se -1.77 -1.79 -1.78", "Se 1.77 -1.79 -1.77", "W -1.54 2.22 -0.15", "W 1.54 2.22 -0.15", "W -1.70 -3.64 -0.06", "W 1.70 -3.64 -0.06", "Se -3.13 1.16 1.55", "Se 3.14 1.16 1.55", "Se -1.57 3.96 1.64", "Se 1.57 3.96 1.64", "W -3.35 -0.77 -0.08", "W 3.36 -0.77 -0.08", "Se 0.00 -4.59 -1.69", "Se 0.00 -4.53 1.61"], "next_states_found": [{"higher_by_eV": {"HSE06": 0.13}, "net_spin_μB": 2, "structure": "One Pt lies 0.13 Å along the normal and 0.45 Å sideways from a site of W, with 5 Se at 2.46 (×4) and 2.59 Å and 4 W at 2.97 (×2) and 3.42 (×2) Å. A site of Se is empty, and around it W–W is 3.34 Å, against 3.29 Å in the perfect sheet. The two sites are 2.52 Å apart."}]}, {"charge": 1, "method": "HSE06", "net_spin_μB": 1, "structure": "One Pt lies 0.14 Å along the normal and 0.50 Å sideways from a site of W, with 5 Se at 2.45 (×4) and 2.60 Å and 4 W at 2.93 (×2) and 3.44 (×2) Å. A site of Se is empty, and around it W–W is 3.19 Å, against 3.29 Å in the perfect sheet. The two sites are 2.52 Å apart.", "largest_moments_μB": ["W 0.23", "W 0.21", "W 0.17", "W 0.16", "Pt 0.05"], "Bader_charges_e": ["Pt -0.15"], "one_electron_levels_in_the_gap_eV": {"HSE06": ["0.25: up, filled, 64% on W, 33% on Se", "1.29: up, empty, 62% on W, 33% on Se, 5% on Pt", "1.37: up, empty, 53% on W, 34% on Se, 13% on Pt", "1.86: up, empty, 70% on W, 27% on Se", "2.02: up, empty, 57% on Se, 23% on Pt, 20% on W", "0.04: down, filled, 70% on W, 29% on Se", "1.02: down, empty, 62% on W, 34% on Se", "1.42: down, empty, 51% on W, 40% on Se, 9% on Pt", "1.47: down, empty, 61% on W, 29% on Se, 11% on Pt", "1.97: down, empty, 67% on W, 29% on Se", "2.08: down, empty, 53% on Se, 27% on W, 20% on Pt"], "r²SCAN+rVV10 with spin–orbit coupling": ["0.06: filled", "0.41: empty", "0.68: empty", "0.75: empty", "0.82: empty", "0.86: empty", "1.24: empty", "1.28: empty", "1.35: empty", "1.39 (×2): empty"]}, "charge_correction_eV": 0.74, "nearest_atoms": ["Pt 0.00 -1.20 -0.20", "Se 0.00 1.03 -1.53", "Se -1.80 -1.72 -1.78", "Se 1.80 -1.71 -1.78", "Se 1.69 -1.59 1.54", "Se -1.69 -1.60 1.54", "W -1.59 2.23 -0.13", "W 1.60 2.23 -0.13", "W -1.72 -3.56 -0.06", "W 1.72 -3.56 -0.06", "Se -3.18 1.22 1.58", "Se 3.19 1.22 1.58", "Se -1.59 4.01 1.63", "Se 1.59 4.01 1.63", "W 3.39 -0.67 -0.08", "W -3.39 -0.68 -0.08", "Se 0.00 -4.51 -1.69", "Se 0.00 -4.45 1.60"], "next_states_found": [{"higher_by_eV": {"HSE06": 0.45}, "net_spin_μB": 3, "structure": "One Pt lies 0.17 Å along the normal and 0.52 Å sideways from a site of W, with 5 Se at 2.45 (×4) and 2.61 Å and 4 W at 2.92 (×2) and 3.46 (×2) Å. A site of Se is empty, and around it W–W is 3.34 Å, against 3.29 Å in the perfect sheet. The two sites are 2.52 Å apart."}]}, {"charge": 0, "method": "HSE06", "net_spin_μB": 0, "structure": "One Pt lies 0.13 Å along the normal and 0.62 Å sideways from a site of W, with 5 Se at 2.44 (×4) and 2.60 Å and 4 W at 2.85 (×2) and 3.49 (×2) Å. A site of Se is empty, and around it W–W is 3.34 Å, against 3.29 Å in the perfect sheet. The two sites are 2.52 Å apart.", "Bader_charges_e": ["Pt -0.12"], "one_electron_levels_in_the_gap_eV": {"HSE06": ["0.11: filled, 68% on W, 30% on Se", "0.46: filled, 64% on W, 33% on Se", "1.51: empty, 66% on W, 29% on Se, 6% on Pt", "1.66: empty, 46% on W, 42% on Se, 13% on Pt", "1.99: empty, 70% on W, 28% on Se"], "r²SCAN+rVV10 with spin–orbit coupling": ["0.25 (×2): filled", "0.88 (×2): empty", "1.03 (×2): empty", "1.33 (×2): empty"]}, "nearest_atoms": ["Pt 0.00 -1.26 -0.19", "Se 0.00 1.03 -1.42", "Se 1.72 -1.52 1.53", "Se -1.71 -1.52 1.53", "Se 1.82 -1.64 -1.77", "Se -1.82 -1.64 -1.77", "W -1.67 2.22 -0.11", "W 1.67 2.22 -0.11", "W 1.75 -3.50 -0.06", "W -1.75 -3.50 -0.06", "Se -1.61 4.04 1.63", "Se 1.61 4.04 1.63", "Se 3.24 1.28 1.61", "Se -3.24 1.28 1.61", "W 3.42 -0.57 -0.09", "W -3.43 -0.57 -0.09", "Se 0.00 -4.44 -1.68", "Se 0.00 -4.38 1.59"], "next_states_found": [{"higher_by_eV": {"HSE06": 0.32}, "net_spin_μB": 2, "structure": "One Pt lies 0.15 Å along the normal and 0.54 Å sideways from a site of W, with 5 Se at 2.44 (×4) and 2.66 Å and 4 W at 2.90 (×2) and 3.48 (×2) Å. A site of Se is empty, and around it W–W is 3.22 Å, against 3.29 Å in the perfect sheet. The two sites are 2.52 Å apart."}]}, {"charge": -1, "method": "HSE06", "net_spin_μB": 1, "structure": "One Pt lies 0.16 Å along the normal and 0.61 Å sideways from a site of W, with 5 Se at 2.44 (×4) and 2.63 Å and 4 W at 2.85 (×2) and 3.51 (×2) Å. A site of Se is empty, and around it W–W is 3.23 Å, against 3.29 Å in the perfect sheet. The two sites are 2.52 Å apart.", "largest_moments_μB": ["W 0.33", "W 0.31", "Se 0.12", "W 0.06", "W 0.06", "Pt 0.06"], "Bader_charges_e": ["Pt -0.11"], "one_electron_levels_in_the_gap_eV": {"HSE06": ["0.20: up, filled, 70% on W, 29% on Se", "0.61: up, filled, 62% on W, 35% on Se", "1.09: up, filled, 61% on W, 34% on Se, 5% on Pt", "1.73: up, empty, 50% on W, 37% on Se, 14% on Pt", "0.32: down, filled, 68% on W, 29% on Se", "0.70: down, filled, 65% on W, 32% on Se", "1.72: down, empty, 57% on W, 31% on Se, 12% on Pt", "1.85: down, empty, 57% on W, 38% on Se, 5% on Pt"], "r²SCAN+rVV10 with spin–orbit coupling": ["0.13: filled", "0.19: filled", "0.23: filled", "0.28: filled", "0.50: filled", "0.88: empty", "1.04: empty", "1.11: empty", "1.35 (×2): empty"]}, "charge_correction_eV": 0.74, "nearest_atoms": ["Pt 0.00 -1.25 -0.23", "Se 0.00 1.04 -1.52", "Se -1.70 -1.51 1.50", "Se 1.70 -1.51 1.50", "Se 1.83 -1.65 -1.79", "Se -1.83 -1.64 -1.79", "W 1.61 2.25 -0.10", "W -1.62 2.25 -0.09", "W 1.74 -3.50 -0.07", "W -1.75 -3.50 -0.07", "Se 3.21 1.28 1.59", "Se -3.21 1.29 1.59", "Se -1.59 4.06 1.64", "Se 1.59 4.06 1.64", "W -3.44 -0.59 -0.09", "W 3.44 -0.60 -0.09", "Se 0.00 -4.44 -1.69", "Se 0.00 -4.38 1.58"], "next_states_found": [{"higher_by_eV": {"HSE06": 0.03}, "net_spin_μB": 1, "structure": "One Pt lies 0.26 Å along the normal and 0.65 Å sideways from a site of W, with 4 Se at 2.42, 2.44, 2.55 and 2.60 Å and 3 W at 2.71, 2.91 and 3.15 Å. From it, that site's other neighbours are 1 Se at 3.46 Å. A site of Se is empty, and around it W–W is 3.11 Å, against 3.29 Å in the perfect sheet. The two sites are 2.52 Å apart."}, {"higher_by_eV": {"HSE06": 0.38}, "net_spin_μB": 3, "structure": "One Pt lies 0.31 Å along the normal and 0.63 Å sideways from a site of W, with 4 Se at 2.40, 2.48, 2.57 and 2.72 Å and 3 W at 2.77, 3.00 and 3.05 Å. From it, that site's other neighbours are 1 Se at 3.45 Å. A site of Se is empty, and around it W–W is 3.26 Å, against 3.29 Å in the perfect sheet. The two sites are 2.52 Å apart."}]}, {"charge": -2, "method": "HSE06", "net_spin_μB": 0, "structure": "One Pt lies 0.47 Å along the normal and 0.65 Å sideways from a site of W, with 4 Se at 2.38, 2.46 (×2) and 2.54 Å and 3 W at 2.73, 2.92 and 3.05 Å. From it, that site's other neighbours are 1 Se at 3.58 Å. A site of Se is empty, and around it W–W is 2.88 Å, against 3.29 Å in the perfect sheet. The two sites are 2.52 Å apart. Of the host's atoms, these have drawn together: W–W from 3.29 to 2.88 Å. The sheet bends by 0.2 Å across the cell.", "Bader_charges_e": ["Pt -0.26"], "one_electron_levels_in_the_gap_eV": {"HSE06": ["0.29: filled, 52% on W, 43% on Se, 5% on Pt", "0.53: filled, 49% on Se, 45% on W, 6% on Pt", "0.82: filled, 47% on W, 46% on Se, 7% on Pt", "1.98: empty, 54% on W, 37% on Se, 9% on Pt", "2.02: empty, 59% on W, 33% on Se, 8% on Pt"], "r²SCAN+rVV10 with spin–orbit coupling": ["0.13 (×2): filled", "0.33 (×2): filled", "0.62 (×2): filled", "1.34 (×2): empty", "1.38 (×2): empty"]}, "charge_correction_eV": 3.02, "nearest_atoms": ["Pt 0.19 -0.69 -0.61", "Se 1.12 -2.00 1.26", "Se -1.68 -2.16 -1.50", "Se -0.21 1.02 -2.22", "Se 1.51 -2.32 -1.90", "W -1.60 1.75 -0.25", "Se -1.92 -2.28 1.80", "W 1.28 1.80 -0.34", "W 3.04 -1.23 -0.21", "Se -3.20 0.73 1.54", "Se 2.86 0.71 1.40", "Se -1.71 3.51 1.53", "W -3.42 -1.25 0.04", "Se 1.37 3.50 1.48", "W 1.40 -4.16 -0.06", "W -1.81 -4.16 0.07", "Se 3.09 0.73 -1.84"], "next_states_found": [{"higher_by_eV": {"HSE06": 0.18}, "net_spin_μB": 0, "structure": "One Pt lies 0.25 Å along the normal and 0.71 Å sideways from a site of W, with 4 Se at 2.39, 2.45, 2.53 and 2.62 Å and 3 W at 2.68, 2.91 and 3.10 Å. From it, that site's other neighbours are 1 Se at 3.47 Å. A site of Se is empty, and around it W–W is 3.10 Å, against 3.29 Å in the perfect sheet. The two sites are 2.52 Å apart."}, {"higher_by_eV": {"HSE06": 0.26}, "net_spin_μB": 2, "structure": "One Pt lies 0.30 Å along the normal and 0.66 Å sideways from a site of W, with 4 Se at 2.41, 2.44, 2.55 and 2.61 Å and 3 W at 2.75, 2.91 and 3.13 Å. From it, that site's other neighbours are 1 Se at 3.48 Å. A site of Se is empty, and around it W–W is 3.26 Å, against 3.29 Å in the perfect sheet. The two sites are 2.52 Å apart."}]}], "lowest_neutral_shapes_of_the_search": [{"method": "r²SCAN+rVV10, roughly, in the small cell", "above_the_lowest_eV": 0.0, "net_spin_μB": 0, "structure": "One Pt lies 0.13 Å along the normal and 0.63 Å sideways from a site of W, with 5 Se at 2.45 (×4) and 2.59 Å and 4 W at 2.84 (×2) and 3.50 (×2) Å. A site of Se is empty, and around it W–W is 3.32 Å, against 3.30 Å in the perfect sheet. The two sites are 2.53 Å apart."}, {"method": "r²SCAN+rVV10, roughly, in the small cell", "above_the_lowest_eV": 0.3, "net_spin_μB": 0, "structure": "One Pt lies 0.25 Å along the normal and 0.65 Å sideways from a site of W, with 4 Se at 2.45 (×2), 2.47 and 2.60 Å and 4 W at 2.72, 2.89, 3.24 and 3.54 Å. From it, that site's other neighbours are 1 Se at 3.48 Å. A site of Se is empty, and around it W–W is 3.14 Å, against 3.30 Å in the perfect sheet. The two sites are 2.53 Å apart."}, {"method": "r²SCAN+rVV10, roughly, in the small cell", "above_the_lowest_eV": 0.4, "net_spin_μB": 0, "structure": "One Pt lies 0.11 Å along the normal and 0.30 Å sideways from a site of W, with 5 Se at 2.44, 2.53 (×2) and 2.55 (×2) Å and 4 W at 3.04 (×2) and 3.32 (×2) Å. A site of Se is empty, and around it W–W is 2.99 Å, against 3.30 Å in the perfect sheet. The two sites are 2.52 Å apart."}, {"method": "r²SCAN+rVV10, roughly, in the small cell", "above_the_lowest_eV": 0.49, "net_spin_μB": 2, "structure": "One Pt lies 0.15 Å along the normal and 0.49 Å sideways from a site of W, with 4 Se at 2.43, 2.46, 2.55 and 2.65 Å and 3 W at 2.81, 3.04 and 3.12 Å. From it, that site's other neighbours are 1 Se at 3.08 Å. A site of Se is empty, and around it W–W is 3.10 Å, against 3.30 Å in the perfect sheet. The two sites are 2.52 Å apart."}], "run_times": ["r²SCAN+rVV10 single point in our DFT code (48 atoms): 18 s on 4 vCPUs (AMD EPYC).", "r²SCAN+rVV10 rough relaxations of the search, up to eight in turn, in our DFT code, 19 runs (47 atoms): 52 to 1,725 s each on 4 vCPUs (AMD EPYC 9755).", "relaxations with a learned potential, and not DFT (47 atoms): 6 s on one shared H100.", "r²SCAN+rVV10 single point in our DFT code, 7 runs (107 to 108 atoms): 47 to 227 s each on 16 vCPUs (AMD EPYC, AMD EPYC 9755, Intel Xeon 6975P-C).", "r²SCAN+rVV10 relaxation in our DFT code, 16 runs (107 atoms): 131 to 538 s each on 16 vCPUs (AMD EPYC 9755, Intel Xeon 6975P-C).", "HSE06 single point in our DFT code (108 atoms): 14 s on one H200.", "HSE06 relaxation in our DFT code, 15 runs (107 atoms): 14 to 68 s each on one H100.", "HSE06 search for a lower electronic state in our DFT code, 6 runs (107 atoms): 56 to 119 s each on one H100.", "r²SCAN+rVV10 search for a lower electronic state in our DFT code, 6 runs (107 atoms): 633 to 2,165 s each on 16 vCPUs (AMD EPYC 9755, Intel Xeon 6975P-C).", "screened hybrid single point in our DFT code (108 atoms): 36 s on one H200.", "screened hybrid single point with a search for a lower electronic state in our DFT code, 5 runs (107 atoms): 62 to 191 s each on one H100.", "rev-vdW-DF2 single point in our DFT code (108 atoms): 27 s on 16 vCPUs (AMD EPYC).", "rev-vdW-DF2 relaxation with a search for a lower electronic state in our DFT code, 5 runs (107 atoms): 102 to 472 s each on 16 vCPUs (AMD EPYC 9755, Intel Xeon 6975P-C).", "r²SCAN+rVV10 spin–orbit single point in our DFT code (108 atoms): 15 s on one H200.", "r²SCAN+rVV10 spin–orbit single point with a search for a lower electronic state in our DFT code, 5 runs (107 atoms): 26 to 63 s each on one H100."]}